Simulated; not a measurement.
{"formula": "Hf3Zr4Ti", "space_group": "Pmm2", "property": "electric field gradients and quadrupole couplings", "method": {"name": "r²SCAN", "program": "dft", "known_error": "In our tests on 74 crystals, none a known magnet or with a U, 83 quadrupole couplings lay typically 10% from the measured ones, but small ones can be far off, and in four salts with nearly degenerate d orbitals Fe's Mössbauer splittings were mostly 1.6 to 3 times too large."}, "notes": ["The gradients are for atoms at rest. Vzz is the tensor's principal value of largest size. A coupling is the size of eQVzz/h, for the isotope's tabulated quadrupole moment Q (Stone, IAEA, INDC(NDS)-0833, 2021). A site's number counts its element's sites in the structure's order.", "Spin–orbit coupling is left out, which can move the gradients at and beside Hf. In our tests it moved some heavy elements' by next to nothing, and Bi's in Bi₂Se₃ by over half.", "The gradients are those of the magnetic state, whose order, uneven filling of the orbitals or slight distortion can give a site a gradient or an asymmetry that the structure's symmetry forbids. Where it makes a site's atoms differ, the largest is given. An NQR line leaves out the hyperfine field of that order, which would split it."], "caution": "Some of these results are doubtful; see the notes after them.", "structure": {"cell": {"a": 3.135, "b": 4.911, "c": 11.576}, "sites": [["Hf", "1a", 0, 0, 0], ["Hf", "1b", 0, 0.5, 0.1346], ["Hf", "1c", 0.5, 0, 0.5065], ["Zr", "1a", 0, 0, 0.7415], ["Zr", "1b", 0, 0.5, 0.3955], ["Zr", "1c", 0.5, 0, 0.2473], ["Zr", "1d", 0.5, 0.5, 0.8851], ["Ti", "1d", 0.5, 0.5, 0.6332]], "relaxed_in": "r²SCAN", "starting_structure": "a calculated one from the Alexandria database"}, "values": {"sites": {"Hf1": {"Vzz_1e21_V_per_m2": -5.71, "asymmetry": 0.19, "isotope": "177Hf", "quadrupole_coupling_size_MHz": 465, "highest_NQR_line_MHz": 99.3}, "Hf2": {"Vzz_1e21_V_per_m2": -5.31, "asymmetry": 0.17, "isotope": "177Hf", "quadrupole_coupling_size_MHz": 433, "highest_NQR_line_MHz": 92.5}, "Hf3": {"Vzz_1e21_V_per_m2": 7.19, "asymmetry": 0.91, "isotope": "177Hf", "quadrupole_coupling_size_MHz": 586, "highest_NQR_line_MHz": 114}, "Zr1": {"Vzz_1e21_V_per_m2": 7.37, "asymmetry": 0.27, "isotope": "91Zr", "quadrupole_coupling_size_MHz": 31.4, "highest_NQR_line_MHz": 9.27}, "Zr2": {"Vzz_1e21_V_per_m2": 5.44, "asymmetry": 0.81, "isotope": "91Zr", "quadrupole_coupling_size_MHz": 23.2, "highest_NQR_line_MHz": 6.32}, "Zr3": {"Vzz_1e21_V_per_m2": 5.93, "asymmetry": 0.77, "isotope": "91Zr", "quadrupole_coupling_size_MHz": 25.3, "highest_NQR_line_MHz": 6.94}, "Zr4": {"Vzz_1e21_V_per_m2": 5.86, "asymmetry": 0.85, "isotope": "91Zr", "quadrupole_coupling_size_MHz": 24.9, "highest_NQR_line_MHz": 6.76}, "Ti": {"Vzz_1e21_V_per_m2": -0.94, "asymmetry": 0.22, "Vzz_axis": "along b", "isotope": "49Ti", "quadrupole_coupling_size_MHz": 5.62, "highest_NQR_line_MHz": 1.2}}}, "ground_state": {"method": "r²SCAN", "program": "dft", "energy_above_hull_meV_per_atom": 92, "magnetic_order": "ferromagnetic", "kind_of_order_is_decided_in_this_method": false}, "notes_on_the_results": {"notes": ["At Hf1, Hf2, Hf3, Zr1, Zr2, Zr3 and Zr4, a coarser mesh of k-points may change the gradient by up to a quarter, or by 0.04 × 10²¹ V/m² where it is small.", "Where the asymmetry is near 1, Vzz's sign and axis say little.", "The remaining notes are on the crystal's structure and ground state.", "The magnetic order is undecided, since the lowest states are too close to rank with confidence. DFT often gives a metal weak moments that the real one lacks, so this one's may not be real."]}, "run_times": {"this_property": ["r²SCAN single point with electric field gradients, 2 runs (8 atoms, spin-polarised): 1.9 min (1,008 k-points) and 4.3 min (2,160 k-points) on 16 vCPUs."]}}